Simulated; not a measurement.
{"series": "H that leaves one passivated site, to end in a nearby bond (at H116, a dangling bond on Si, backed by two Ge and one Si) in a stack of HfO₂/SiO₂ on Si₀.₇₅Ge₀.₂₅(001), by the charge", "what_changes": "the charge", "about": "These values are gathered from the members' own records, and the series may have further members that aren't given here. A pair of members is compared in the methods that have both. The methods disagree on it if two put it in opposite orders, each by more than any stated margin, and it's otherwise too close to tell if one is within that margin. Signs are counted likewise. A percentage is null where the mean size is within the margin. Agreement between methods doesn't show that they're right.", "quantities": [{"quantity": "the reverse barrier, in eV", "methods_and_checks": [{"for": ["−1", "+1"], "about": "Plane-wave PAW DFT, with waves that fade out about a cutoff of 510 eV and end at 561, the one k-point (¼, ¼, ¼) and 0.01 eV of Gaussian smearing. A learned potential proposed each route, and r²SCAN and HSE06 each relaxed its ends and its elastic band, unless a member's note says otherwise. The other hybrids are single points on HSE06's path, and the other functionals on r²SCAN's. Each member has its own lowest route, so the partner atoms can differ, as well as what the series changes. A route has a start and an end. Each is this route's own local minimum, with the reactants or the products side by side, and their lowest form can lie well under it. Against 10 measured activation energies of H₂'s reaction with dangling bonds and of the H's loss, with zero-point terms, HSE06 was 0.35 eV off on average (16% of their size). That missed our marks, but beat predicting no change between like cases. The others' mean misses were: HISS 0.36 eV (17%), r²SCAN 0.39 eV (18%). At the Si and Ge of a channel, its barriers counted from H₂ in the gas were on average 0.33 eV too low (21%), and its energies to free an H atom 0.48 eV too high (18%). Some of the measured barriers count from H₂ dissolved in the oxide, which could move that first error by 0.1 eV (6%) either way. Those are all in Si, SiGe, SiC or SiO₂, and no other material's, passivant's or step's energy was checked. For HfO₂/SiO₂ on Si₀.₇₅Ge₀.₂₅(001), the HSE06 barrier for holes from amorphous HfO₂ into amorphous SiO₂, as a mean over its interfaces, is 0.54 eV (53%) under the median of 2 laboratories' measurements. "}, {"for": ["no added charge"], "about": "Plane-wave PAW DFT, with waves that fade out about a cutoff of 510 eV and end at 561, the one k-point (¼, ¼, ¼) and 0.01 eV of Gaussian smearing. A learned potential proposed each route, and r²SCAN and HSE06 each relaxed its ends and its elastic band, unless a member's note says otherwise. The other hybrids are single points on HSE06's path, and the other functionals on r²SCAN's. Each member has its own lowest route, so the partner atoms can differ, as well as what the series changes. A route has a start and an end. Each is this route's own local minimum, with the reactants or the products side by side, and their lowest form can lie well under it. Against 10 measured activation energies of H₂'s reaction with dangling bonds and of the H's loss, with zero-point terms, HSE06 was 0.35 eV off on average (16% of their size). That missed our marks, but beat predicting no change between like cases. The others' mean misses were: HISS 0.36 eV (17%), r²SCAN 0.39 eV (18%). At the Si and Ge of a channel, its barriers counted from H₂ in the gas were on average 0.33 eV too low (21%), and its energies to free an H atom 0.48 eV too high (18%). Some of the measured barriers count from H₂ dissolved in the oxide, which could move that first error by 0.1 eV (6%) either way. Those are all in Si, SiGe, SiC or SiO₂, and no other material's, passivant's or step's energy was checked."}], "members": [{"member": "−1", "note": "It breaks Si6–H290 and Si24–Ge32. It forms Si24–H290. In HSE06 and r²SCAN H290 ends on Si24 alone, and not midway in a bond.", "HSE06": 0.49, "HISS": 0.61, "r²SCAN": 0.45}, {"member": "no added charge", "note": "It breaks Si6–H290 and Si7–Ge16. It forms Si7–H290 and Ge16–H290.", "HSE06": 0.84, "HISS": 0.93, "r²SCAN": 0.83, "RPBE": 0.76}, {"member": "+1", "note": "It breaks Si6–H290 and Si7–Ge16. It forms Si7–H290 and Ge16–H290.", "HSE06": 0.74, "HISS": 0.83, "r²SCAN": 0.73}], "agreement": {"margin": 0.05, "all methods": {"on_each_member's_sign": {"agree": 3, "disagree": 0}, "on_each_pair's_order": {"agree": 3, "disagree": 0}}, "HISS against HSE06": {"on_each_member's_sign": {"agree": 3, "disagree": 0}, "on_each_pair's_order": {"agree": 3, "disagree": 0}, "mean_difference": 0.1, "mean_absolute_difference_as_percent_of_the_mean_size": 14.5, "mean_absolute_difference_in_changes_between_members_as_percent_of_their_mean_size": 8.6}, "r²SCAN against HSE06": {"on_each_member's_sign": {"agree": 3, "disagree": 0}, "on_each_pair's_order": {"agree": 3, "disagree": 0}, "mean_difference": -0.02, "mean_absolute_difference_as_percent_of_the_mean_size": 2.9, "mean_absolute_difference_in_changes_between_members_as_percent_of_their_mean_size": 8.6}}}, {"quantity": "the top's height over the separated reactants, with the site neutral, any molecule in the gas and any carrier at the band edge of Si₀.₇₅Ge₀.₂₅, in eV", "methods_and_checks": [{"for": ["−1", "+1"], "about": "Plane-wave PAW DFT, with waves that fade out about a cutoff of 510 eV and end at 561, the one k-point (¼, ¼, ¼) and 0.01 eV of Gaussian smearing. A learned potential proposed each route, and r²SCAN and HSE06 each relaxed its ends and its elastic band, unless a member's note says otherwise. The other hybrids are single points on HSE06's path, and the other functionals on r²SCAN's. Each member has its own lowest route, so the partner atoms can differ, as well as what the series changes. A route has a start and an end. Each is this route's own local minimum, with the reactants or the products side by side, and their lowest form can lie well under it. Against 10 measured activation energies of H₂'s reaction with dangling bonds and of the H's loss, with zero-point terms, HSE06 was 0.35 eV off on average (16% of their size). That missed our marks, but beat predicting no change between like cases. The others' mean misses were: HISS 0.36 eV (17%), r²SCAN 0.39 eV (18%). At the Si and Ge of a channel, its barriers counted from H₂ in the gas were on average 0.33 eV too low (21%), and its energies to free an H atom 0.48 eV too high (18%). Some of the measured barriers count from H₂ dissolved in the oxide, which could move that first error by 0.1 eV (6%) either way. Those are all in Si, SiGe, SiC or SiO₂, and no other material's, passivant's or step's energy was checked. For HfO₂/SiO₂ on Si₀.₇₅Ge₀.₂₅(001), the HSE06 barrier for holes from amorphous HfO₂ into amorphous SiO₂, as a mean over its interfaces, is 0.54 eV (53%) under the median of 2 laboratories' measurements. "}, {"for": ["no added charge"], "about": "Plane-wave PAW DFT, with waves that fade out about a cutoff of 510 eV and end at 561, the one k-point (¼, ¼, ¼) and 0.01 eV of Gaussian smearing. A learned potential proposed each route, and r²SCAN and HSE06 each relaxed its ends and its elastic band, unless a member's note says otherwise. The other hybrids are single points on HSE06's path, and the other functionals on r²SCAN's. Each member has its own lowest route, so the partner atoms can differ, as well as what the series changes. A route has a start and an end. Each is this route's own local minimum, with the reactants or the products side by side, and their lowest form can lie well under it. Against 10 measured activation energies of H₂'s reaction with dangling bonds and of the H's loss, with zero-point terms, HSE06 was 0.35 eV off on average (16% of their size). That missed our marks, but beat predicting no change between like cases. The others' mean misses were: HISS 0.36 eV (17%), r²SCAN 0.39 eV (18%). At the Si and Ge of a channel, its barriers counted from H₂ in the gas were on average 0.33 eV too low (21%), and its energies to free an H atom 0.48 eV too high (18%). Some of the measured barriers count from H₂ dissolved in the oxide, which could move that first error by 0.1 eV (6%) either way. Those are all in Si, SiGe, SiC or SiO₂, and no other material's, passivant's or step's energy was checked."}], "members": [{"member": "−1", "note": "It breaks Si6–H290 and Si24–Ge32. It forms Si24–H290. In HSE06 and r²SCAN H290 ends on Si24 alone, and not midway in a bond.", "HSE06": 2.6, "HISS": 2.88, "r²SCAN": 2.61}, {"member": "no added charge", "note": "It breaks Si6–H290 and Si7–Ge16. It forms Si7–H290 and Ge16–H290.", "HSE06": 2.56, "HISS": 2.85, "r²SCAN": 2.52, "RPBE": 2.29}, {"member": "+1", "note": "It breaks Si6–H290 and Si7–Ge16. It forms Si7–H290 and Ge16–H290.", "HSE06": 2.58, "HISS": 2.64, "r²SCAN": 2.72}], "agreement": {"margin": 0.05, "all methods": {"on_each_member's_sign": {"agree": 3, "disagree": 0}, "on_each_pair's_order": {"agree": 0, "disagree": 2, "too_close_to_tell": 1}}, "HISS against HSE06": {"on_each_member's_sign": {"agree": 3, "disagree": 0}, "on_each_pair's_order": {"agree": 0, "disagree": 0, "too_close_to_tell": 3}, "mean_difference": 0.21, "mean_absolute_difference_as_percent_of_the_mean_size": 8.1, "mean_absolute_difference_in_changes_between_members_as_percent_of_their_mean_size": null}, "r²SCAN against HSE06": {"on_each_member's_sign": {"agree": 3, "disagree": 0}, "on_each_pair's_order": {"agree": 0, "disagree": 0, "too_close_to_tell": 3}, "mean_difference": 0.0367, "mean_absolute_difference_as_percent_of_the_mean_size": 2.5, "mean_absolute_difference_in_changes_between_members_as_percent_of_their_mean_size": null}}}]}